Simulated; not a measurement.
{"formula": "Zr2InC", "space_group": "P6_3/mmc", "property": "Seebeck coefficient against doping and temperature", "of": {"carriers": "holes"}, "method": {"name": "Boltzmann equation at a constant relaxation time, on HSE06's bands with spin–orbit coupling, as our own script fitted them to its levels and r²SCAN's", "program": "The DFT code and BoltzTraP2 26.3.1", "known_error": "In our tests on five undoped semimetals at 300 K, it had the wrong sign in two, and missed the measured coefficients by 8 to 79 μV/K, while it gave another, Fe₂VAl, a false gap of about 1 eV. In later tests with the DFT code on ScAs and WSi₂, whose bands overlap by over 1 eV, it had the right signs, and missed their small coefficients by up to 7 μV/K. Our only test on a doped crystal whose bands overlap by over 0.1 eV in r²SCAN was Cu₃SbSe₄, which is really a semiconductor, and there it missed measured coefficients by up to 370 μV/K. Our checks add no k-points between the lines that a note describes, so a value can occasionally be off by several times what they show, above all where many bands cross near an edge, as in a supercell."}, "notes": ["Each mass is that of one parabolic band with as many holes and the same conductivity or Seebeck coefficient. Those are of the holes alone, and count the undoped crystal's own among them. The Seebeck mass is null where no such band was found.", "The values without an axis are for grains of all orientations side by side.", "While one sign of carrier conducts, the coefficient depends on how the relaxation time changes with energy, and not on its length. The second set of values has scattering in proportion to the density of states, which in doped crystals missed measurements by more, nearly always falling short, and sometimes had the wrong sign. Among undoped semimetals it had the measured sign in CoSi, NbP, NbAs, TaAs and ScAs, but on r²SCAN's bands not in Fe₂VAl.", "Doping only moves the Fermi level in the static crystal's bands, which is crude at 10²¹ per cm³. Phonon drag and polarons are left out, and whether the crystal can be so doped or so heated isn't calculated."], "caution": "Some of these results are doubtful; see the notes after them.", "structure": {"cell": {"a": 3.363, "c": 15.029}, "sites": [["Zr", "4f", "1/3", "2/3", 0.5824], ["In", "2c", "1/3", "2/3", 0.25], ["C", "2a", 0, 0, 0]], "relaxed_in": "r²SCAN", "starting_structure": "a calculated one from the Materials Project"}, "values": {"net_doping_per_cm3": [1e+18, 1e+19, 1e+20, 1e+21], "seebeck_coefficient_microvolt_per_K": {"300 K": [-1, -1, -1, 0], "600 K": [2, 2, 2, 5], "900 K": [7, 7, 7, 10]}, "seebeck_coefficient_with_scattering_by_density_of_states_microvolt_per_K": {"300 K": [-13, -13, -13, -13], "600 K": [-18, -18, -18, -19], "900 K": [-17, -17, -17, -19]}, "seebeck_coefficient_by_axis_microvolt_per_K": {"a": {"300 K": [0, 0, 0, 1], "600 K": [3, 3, 3, 6], "900 K": [9, 9, 9, 11]}, "c": {"300 K": [-12, -12, -12, -7], "600 K": [-12, -12, -12, -7], "900 K": [-12, -11, -11, -7]}}, "conductivity_over_relaxation_time_1e18_per_ohm_m_s": {"300 K": [320, 320, 320, 320], "600 K": [320, 320, 320, 330], "900 K": [320, 320, 320, 330]}, "conductivity_over_relaxation_time_by_axis_1e18_per_ohm_m_s": {"a": {"300 K": [450, 450, 450, 450], "600 K": [450, 450, 450, 450], "900 K": [450, 450, 450, 460]}, "c": {"300 K": [74, 74, 73, 66], "600 K": [74, 74, 74, 70], "900 K": [75, 75, 75, 73]}}, "undoped_seebeck_coefficient_microvolt_per_K": {"300 K": -1, "600 K": 2, "900 K": 7}, "undoped_seebeck_coefficient_with_scattering_by_density_of_states_microvolt_per_K": {"300 K": -13, "600 K": -18, "900 K": -17}, "undoped_seebeck_coefficient_by_axis_microvolt_per_K": {"a": {"300 K": 0, "600 K": 3, "900 K": 9}, "c": {"300 K": -12, "600 K": -12, "900 K": -12}}, "undoped_conductivity_over_relaxation_time_1e18_per_ohm_m_s": {"300 K": 320, "600 K": 320, "900 K": 320}, "undoped_conductivity_over_relaxation_time_by_axis_1e18_per_ohm_m_s": {"a": {"300 K": 450, "600 K": 450, "900 K": 450}, "c": {"300 K": 74, "600 K": 74, "900 K": 75}}, "undoped_carriers_of_each_sign_per_cm3": {"300 K": 8.1e+21, "600 K": 8.1e+21, "900 K": 8.2e+21}, "fermi_level_below_the_valence_band_top_eV": {"300 K": [1.3, 1.3, 1.3, 1.36], "600 K": [1.29, 1.29, 1.3, 1.36], "900 K": [1.28, 1.28, 1.29, 1.35]}, "conductivity_mass_in_electron_masses": {"300 K": [1.2, 1.2, 1.2, 1.3], "600 K": [1.2, 1.2, 1.3, 1.3], "900 K": [1.2, 1.2, 1.3, 1.3]}, "seebeck_mass_in_electron_masses": {"300 K": [null, null, null, null], "600 K": [0.32, 0.32, 0.32, 0.46], "900 K": [0.52, 0.52, 0.53, 0.65]}, "highest_power_factor_over_relaxation_time_1e10_W_per_m_K2_s": {"600 K": 0.69, "900 K": 3.3}, "doping_at_that_power_factor_per_cm3": {"600 K": 1e+21, "900 K": 1e+21}, "seebeck_coefficient_at_that_power_factor_microvolt_per_K": {"600 K": 5, "900 K": 10}, "overlap_of_these_bands_eV": 2.47}, "ground_state": {"method": "r²SCAN", "program": "dft", "energy_above_hull_meV_per_atom": 0, "magnetic_order": "none"}, "notes_on_the_results": {"notes": ["The bands are r²SCAN's, corrected by a fit to HSE06's own levels at 54 k-points. Near the edges the fit misses a point that is left out of it by about 12 meV, on average.", "The bands have an overlap of 2.47 eV, against an overlap of 2.08 eV in r²SCAN with spin–orbit coupling. A narrow gap or an overlap can change much with the method, and these results with it. HSE06 was made self-consistent on a thin k-mesh, which can widen a narrow gap by about 0.05 eV.", "The sums count the calculated bands' states within 1.2 eV of the band edges, with BoltzTraP2's limit on the Fermi function's argument (fd._FD_XMAX) set to 60. For the second set, our script finds the mean squared velocity at each energy in bins of 0.005 meV, on up to eight randomly shifted k-meshes.", "BoltzTraP2 interpolated the bands from 2,334 k-points that symmetry leaves distinct, and misses further points in and around the overlap by about 8 meV. The crystal's lattice planes lie up to 15.0 Å apart, so each k-point near a band edge was put on a line of 12 across the zone, at right angles to those planes. As a check, the sums were repeated with lines of half as many, and with a Fourier series that is smoother from one line to the next, and on a coarser mesh of the interpolated bands, each time with other random shifts. That changes the given tables of Seebeck coefficients and conductivities by 3% or less, with a coefficient's size taken as at least 86 μV/K and at most 500.", "If the real crystal has a gap, even HSE06 may leave it too narrow or closed, since the structure was relaxed without one, which can move the bonds that set it.", "The undoped crystal's own electrons and holes change the coefficient by 10 μV/K or more up to 10²¹ per cm³ at 300 K, up to 10²¹ at 600 K and up to 10²¹ at 900 K, and the second set's often at heavier doping and lower temperature too. Those values, of which some even have their sign reversed, hang on the overlap, and on giving electrons and holes the same relaxation time.", "The undoped values hang on the overlap, and the coefficient above all on the assumption that electrons and holes have the same relaxation time. At 600 and 900 K the two sets disagree even in its sign, so the bands alone don't settle it.", "The highest power factor is sought among the dopings of 10¹⁷ to 10²¹ per cm³ that give the coefficient the carriers' own sign, and leave the Fermi level within 0.5 eV of the overlap. At 600 and 900 K it is still rising at one of those limits. At 300 K there is no such doping. At 600 and 900 K its coefficient is under 100 μV/K in size, so the carriers' own conduction of heat would leave a poor thermoelectric."]}, "run_times": {"this_property": ["r²SCAN+SOC single point with band energies, 22 runs (8 atoms, 432 k-points): from 8 s (bands at 6 k-points) to 56 s (bands at 148 k-points) on 16 vCPUs, summing to 8.9 min.", "Gaussian-process model of a hybrid's correction to the bands, 4 runs: 2 s each on 4 vCPUs (AMD EPYC), summing to 8 s.", "HSE06+SOC single point with band energies, 3 runs (8 atoms, 54 k-points, light settings): from 5.2 min (bands at 12 k-points) to 8.6 min (bands at 18 k-points) on 16 vCPUs (AMD EPYC), summing to 19 min.", "BoltzTraP2, band interpolation and Boltzmann transport, 2 runs (8 atoms, 12 bands, 2,334 irreducible k-points): 3.1 to 4.3 min each on 16 vCPUs (AMD EPYC).", "BoltzTraP2, band interpolation and Boltzmann transport, 2 runs (8 atoms, 12 bands): 1.7 min (2,334 irreducible k-points) and 3.2 min (1,920 irreducible k-points) on 4 vCPUs.", "Together these used 9.8 vCPU-hours."]}}